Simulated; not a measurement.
{"formula": "BiNbO4", "space_group": "Pnna", "property": "pair of antisites", "of": {"defect": "Bi and Nb on each other's sites", "charge": 0}, "method": {"name": "r²SCAN supercell, relaxed in a fixed cell", "program": "dft", "known_error": "It wasn't checked against measurement; in seven tests a larger cell changed it by up to 0.34 eV, and may change it by more where the two atoms aren't neighbours or leave their sites."}, "notes": ["Two nearby atoms of unlike elements, from among Bi and Nb, were exchanged in a supercell of 96 atoms that repeats every 11.4 Å, and all atoms were relaxed in the fixed cell.", "Only the neutral defect was calculated, though in a crystal with a gap a charged one may cost less.", "The values leave out spin–orbit coupling.", "The remaining notes are on the crystal's structure and ground state.", "With spin–orbit coupling a gap in r²SCAN is usually too narrow, so it needn't be nearer the real one than the gap without."], "structure": {"cell": {"a": 5.709, "b": 11.725, "c": 5.017}, "sites": [["Bi", "4c", 0.25, 0, 0.2183], ["Nb", "4d", 0.6514, 0.25, 0.25], ["O", "8e", 0.0826, 0.0985, 0.914], ["O", "8e", 0.1426, 0.6943, 0.0041]], "relaxed_in": "r²SCAN", "starting_structure": "a measured one from the Crystallography Open Database"}, "values": {"energy_to_exchange_two_nearby_atoms_eV": 2.06}, "ground_state": {"method": "r²SCAN", "program": "dft", "energy_above_hull_meV_per_atom": 0, "magnetic_order": "none"}, "notes_on_the_results": {"notes": ["The cheapest pair is Bi–Nb (4.00 Å), whose exchange takes 2.06 eV.", "The mean distance to the atoms that were nearest to each site goes from 2.23 to 2.07 Å with Nb on Bi's site (4 O, which end at 1.93 to 2.36 Å) and from 1.92 to 2.34 Å with Bi on Nb's site (4 O, which end at 2.19 to 2.70 Å). The distances that shorten by 0.4 Å or more, to under 3.6 Å, are 1 Nb–O from 2.74 to 1.78 Å, 1 Nb–O from 2.74 to 2.28 Å, 1 Bi–O from 2.74 to 2.32 Å, 1 Bi–O from 3.50 to 2.84 Å, 1 Bi–O from 4.39 to 3.53 Å, 1 O–O from 4.72 to 2.75 Å and 6 more, which may include new bonds. One O atom moves by 1.7 Å.", "The crystal's gap in r²SCAN is 3.47 eV, and the swap leaves 2.0 electrons in it, about 0.3 eV above the valence band.", "A learned potential (PET-OMat) finds the crystal itself ready to distort, which may be its own error, so DFT started from the undistorted crystal. Other minima weren't looked for, and one may be lower. Also relaxed: Bi–Nb (3.72 Å), 1.15 eV higher; Bi–Nb (3.80 Å), 1.19 eV higher.", "The remaining notes are on the crystal's structure and ground state.", "Without spin–orbit coupling, a wide gap in r²SCAN of an oxide of Bi is typically within about 10% of the measured edge of absorption."]}, "run_times": {"this_property": ["The learned potential PET-OMat, relaxations of a supercell with an antisite pair (96 atoms, 3 defect positions): 85 s on 16 vCPUs (Intel Xeon).", "r²SCAN relaxation in a fixed cell, 4 runs (96 atoms, 6 k-points): from 4.2 min (5 steps) to 22 min (32 steps) on 16 vCPUs (AMD EPYC), summing to 61 min.", "r²SCAN single point, 8 runs (96 atoms): from 2.6 min (3×3×3 k-mesh) to 3.2 min (6 k-points, spin-polarised) on 16 vCPUs (AMD EPYC), summing to 24 min.", "r²SCAN single point, 2 runs (24 atoms): 6 s (24 k-points) and 11 s (108 k-points) on 4 vCPUs (AMD EPYC).", "Together these used 23 vCPU-hours.", "Its runs, timed or not, include those on the perfect crystal."]}}